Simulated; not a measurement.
{"formula": "Ag2AsTeS4", "space_group": "P1", "property": "plasma frequency and Fermi velocity", "method": {"name": "r²SCAN+rVV10", "program": "The DFT code and BoltzTraP2 26.3.1", "known_error": "In our tests on 28 metals, its plasma frequencies missed the measured ones by 13% in the median and were mostly too high, most of all in the magnets Fe and FeSn, at 1.7 and 2.6 times the measured."}, "notes": ["BoltzTraP2 interpolated the bands from 1430 irreducible k-points. The sums over the Fermi surface are at 300 K, without spin–orbit coupling. The plasma frequency is Drude's, unscreened. All electrons are taken to have one mean free path λ, which isn't calculated. Correlations that make electrons heavier are left out."], "structure": {"cell": {"a": 5.351, "b": 6.557, "c": 6.863, "alpha": 64.76, "beta": 77.67, "gamma": 65.69}, "sites": [["Ag", "1a", 0, 0, 0], ["Ag", "1a", 0.4201, 0.5506, 0.6608], ["As", "1a", 0.682, 0.0739, 0.4799], ["Te", "1a", 0.8096, 0.6187, 0.0905], ["S", "1a", 0.048, 0.7938, 0.3995], ["S", "1a", 0.1705, 0.3235, 0.99], ["S", "1a", 0.5056, 0.8239, 0.7925], ["S", "1a", 0.8602, 0.2327, 0.6188]], "relaxed_in": "r²SCAN+rVV10", "starting_structure": "a calculated one from the Alexandria database"}, "values": {"plasma_frequency_eV": 2.17, "rms_fermi_velocity_1e5_m_per_s": 4.35, "resistivity_times_mean_free_path_1e-16_ohm_m2": 46.3, "lowest_plasma_frequency_eV": 0.6, "highest_plasma_frequency_eV": 2.85, "resistivity_times_mean_free_path_along_best_axis_1e-16_ohm_m2": 28.2, "resistivity_times_mean_free_path_along_worst_axis_1e-16_ohm_m2": 428}, "ground_state": {"method": "r²SCAN+rVV10", "program": "dft", "energy_above_hull_meV_per_atom": 81, "magnetic_order": "none"}, "notes_on_the_results": {"notes": ["The plasma frequency is 2.85 eV at 20° from the normal to the ac plane, 2.38 at 6° from c and 0.60 at 6° from the normal to the bc plane, with a root mean square of 2.17. On their own k-mesh, these sums have 0.24 states per eV and atom at the Fermi level.", "The resistivity times λ is 28.2 × 10⁻¹⁶ Ω m² at 19° from the normal to the ac plane, 37.1 at 7° from c and 428 at 6° from the normal to the bc plane, with a harmonic mean of 46.3."]}, "run_times": {"this_property": ["r²SCAN+rVV10 single point with band energies, 5 runs (8 atoms, 240 k-points): from 16 s (bands at 190 k-points) to 49 s (bands at 1,430 k-points) on 16 vCPUs (AMD EPYC), summing to 2.1 min.", "BoltzTraP2, band interpolation and Boltzmann transport, 3 runs (8 atoms, 2 bands): from 2 s (190 irreducible k-points) to 8 s (1,430 irreducible k-points) on 4 vCPUs (AMD EPYC), summing to 13 s.", "Together these used 35 vCPU-minutes."]}}